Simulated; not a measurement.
{"formula": "RbSrZnF6", "space_group": "Imma", "property": "magnetic ground state among collinear orders", "method": {"name": "r²SCAN", "program": "dft", "known_error": "On insulators without a U in our tests, it told rightly whether a magnet has a net moment or is an antiferromagnet in 124 of 135, missed measured ordered moments by 0.4 μB on average, and gave an order to 9 of 22 that really have none. Its competing phases and elements may have used any of our builds. Put on one zero, their energies agreed within 0.13 meV per atom in nine of ten, but about one magnetic run in fifty ended in another state."}, "notes": ["The moments are spins alone, and a site's is that within a sphere whose radius is about 0.4 of its atom's shortest bond.", "A label such as F3 counts that element's sites, in the structure's order."], "caution": "Some of these results are doubtful; see the notes after them.", "values": {"magnetic_order": "antiferromagnetic", "kind_of_order_is_decided_in_this_method": true, "net_moment_μB_per_formula_unit": 0.0, "site_moments_μB": {"Zn": [0.28, -0.28], "F3": [0.16, -0.16]}, "list_of_orders": [{"order": "the ground state's order (spins opposed in all of the Zn–Zn pairs at 3.84 Å and all at 6.29 Å)", "energy_meV_per_magnetic_atom": -8.7}, {"order": "spins opposed in none of the Zn–Zn pairs at 3.84 Å and all at 6.29 Å", "energy_meV_per_magnetic_atom": -8.2}, {"order": "spins opposed in half of the Zn–Zn pairs at 3.84 Å and half at 6.29 Å", "energy_meV_per_magnetic_atom": -4.7}, {"order": "spins opposed in all of the Zn–Zn pairs at 3.84 Å and half at 6.29 Å", "energy_meV_per_magnetic_atom": -4.3}, {"order": "parallel spins", "energy_meV_per_magnetic_atom": 0}]}, "structure": {"cell": {"a": 7.675, "b": 7.781, "c": 9.874}, "sites": [["Rb", "4e", 0, 0.25, 0.5918], ["Sr", "4a", 0, 0, 0], ["Zn", "4c", 0.25, 0.25, 0.25], ["F", "4e", 0, 0.25, 0.1723], ["F", "4e", 0, 0.25, 0.8665], ["F", "16j", 0.2099, 0.0794, 0.3804]], "relaxed_in": "r²SCAN", "starting_structure": "a calculated one from the Alexandria database"}, "ground_state": {"method": "r²SCAN", "program": "dft", "energy_above_hull_meV_per_atom": 25}, "notes_on_the_results": {"notes": ["By their coarse meshes of k-points, the list's energies can be several meV off.", "Spins are opposed in all of the Zn–Zn pairs at 3.84 Å. The spins form alternating (101) layers, 3.0 Å apart.", "This is the lowest state found from nine collinear starts. The list's distances and energies, per Zn, are from rougher runs with fewer k-points, on the structure relaxed from parallel spins. With the full k-points, and relaxed only where that promised a gain, this state lies 8.6 meV per Zn below parallel spins. Relaxing this order promised next to no gain, so its structure is the one to which the parallel start relaxed. The list leaves out further states, from −4.3 up. In the list, the state at 0 is a metal.", "Where a spin is spread over several atoms, as here, the gap in r²SCAN was typically about half of HSE06's in our tests."]}}